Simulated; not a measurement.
{"formula": "Cu2ZnSiTe4", "space_group": "I-42m", "property": "second-order optical susceptibility", "method": {"name": "r²SCAN perturbation theory to third order, for the electrons at low frequency with the ions held, on the structure from r²SCAN+rVV10", "program": "The DFT code, with our own scripts for the figures over directions", "known_error": "The error of these figures isn't known, since our tests against measurement counted no such run."}, "notes": ["The response has local fields but no excitons, and keeps r²SCAN's own gap, which is about 0.6 eV on its k-mesh, though a mesh can miss the band edges.", "A direction in square brackets is a lattice vector's.", "If spin–orbit coupling, which this response leaves out, makes the real gap narrower than r²SCAN's is without it, the electrons' response is probably larger, and if it closes or inverts the gap these values don't hold.", "The remaining notes are on the crystal's structure and ground state.", "r²SCAN+rVV10 puts Cu's and Ag's filled d levels too high, so such a compound's gap is typically 0.6 to 1.1 eV too narrow, and can close.", "With spin–orbit coupling a gap in r²SCAN+rVV10 is usually too narrow, so it needn't be nearer the real one than the gap without."], "caution": "Some of these results are doubtful; see the notes after them.", "values": {"powder_d_pm_per_V": null, "largest_d_with_pump_and_harmonic_polarised_alike_pm_per_V": null}, "structure": {"cell": {"a": 5.948, "c": 11.838}, "sites": [["Cu", "4d", 0, 0.5, 0.25], ["Zn", "2a", 0, 0, 0], ["Si", "2b", 0, 0, 0.5], ["Te", "8i", 0.2423, 0.2423, 0.3703]], "relaxed_in": "r²SCAN+rVV10", "starting_structure": "a calculated one from the Materials Project"}, "ground_state": {"method": "r²SCAN+rVV10", "program": "dft", "energy_above_hull_meV_per_atom": 9, "magnetic_order": "none"}, "notes_on_the_results": {"notes": ["This run failed a check, so its figures are only in these notes, as calculated, and aren't given as values. In r²SCAN+rVV10 the least direct gap is only 0.60 eV, which is too small for us to rely on a response of third order.", "d = χ⁽²⁾/2 in pm/V, with x, y and z along a, b and c: d₁₄ = −217, and symmetry gives the rest.", "Kurtz and Perry's root mean square over orientations, as for a powder, is 184 pm/V. With the pump and its harmonic polarised alike, d reaches 251 pm/V, along [221].", "The electrons' refractive index at low frequency is 3.291 for light polarised across c and 3.427 along it. Miller's ratio, the powder's d over the cube of the mean susceptibility of 10.1, is 0.176 pm/V.", "The k-points, the basis and the real-space grids leave an error of up to about 15% of the largest entry of χ⁽²⁾. That is the program's own bound, whose part from the k-points was 2 to 25 times the true error in our tests. Where copper's 3d shell is filled, it lies too high in r²SCAN, which tends to make the gap far too narrow, so the electrons' response may be several times too large."]}, "run_times": {"this_property": ["r²SCAN DFPT Raman tensors and χ⁽²⁾ with their ground state, 2 runs (8 atoms, 1,200-point k-mesh for the field's response in a reduced basis): 55 min (5×5×5 k-mesh) and 2.3 h (4×4×4 k-mesh) on 16 vCPUs (AMD EPYC)."]}}